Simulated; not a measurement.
{"formula": "CsTlSe4", "space_group": "Cm", "property": "refractive index and optical absorption", "method": {"name": "r²SCAN with spin–orbit coupling, by independent particles, with the shift that would give HSE06's gap without the coupling, and without excitons, local fields or phonons", "program": "dft", "known_error": "In our tests it missed 15 measured gaps of compounds of Tl, Pb or Bi by 0.4 eV on average, mostly too low, and eight refractive indices were 4% too high."}, "notes": ["Each transition is smeared by 0.1 eV, which limits how well an onset is placed.", "The remaining notes are on the crystal's structure and ground state.", "The ground state's two gaps alone don't show whether spin–orbit coupling has inverted the bands."], "caution": "Some of these results are doubtful; see the notes after them.", "structure": {"cell": {"a": 11.188, "b": 5.312, "c": 8.176, "beta": 129.2}, "sites": [["Cs", "2a", 0, 0, 0], ["Tl", "2a", 0.2089, 0, 0.6556], ["Se", "2a", 0.4234, 0, 0.4206], ["Se", "2a", 0.5874, 0, 0.7896], ["Se", "2a", 0.6545, 0, 0.3856], ["Se", "2a", 0.8511, 0, 0.3322]], "relaxed_in": "r²SCAN+rVV10", "starting_structure": "a calculated one from the Alexandria database"}, "values": {"refractive_index_at_long_wavelengths": 5.11, "electronic_permittivity": 32.3, "refractive_index_at_589_nm": 3.03, "refractive_index_at_589_nm_by_polarisation": {"along b": 1.66, "perpendicular to the ab plane": 3.01, "along a": 4.41}, "birefringence_at_long_wavelengths": 5.73, "birefringence_at_589_nm": 2.751, "abbe_number": null, "onset_of_direct_absorption_at_1_per_μm_eV": 0.32, "onset_above_band_gap_eV": 0.03, "onset_of_direct_absorption_at_10_per_μm_eV": 0.47, "direct_absorption_at_589_nm_per_μm": 19, "efficiency_of_an_ideal_solar_cell_0.5_μm_thick_by_direct_absorption_percent": 4.6}, "ground_state": {"method": "r²SCAN+rVV10", "program": "dft", "energy_above_hull_meV_per_atom": 68, "magnetic_order": "none"}, "notes_on_the_results": {"notes": ["Every transition is moved up by 0.12 eV, which without the coupling would make the least direct gap 0.41 eV, as in HSE06. The coupling narrows r²SCAN's least direct gap by 0.09 eV, to 0.20 eV, which the shift makes 0.32 eV. It narrows r²SCAN's band gap by 0.07 eV, and the same change turns the 0.36 eV in HSE06 into 0.29 eV.", "Some polarisation reaches 1 per μm at 0.32 eV, and at 0.46 eV all of them do, a spread of 0.14 eV. The first polarisation lies along b and the last at 28° from c, 90° apart.", "Up to 7 eV, the mean ε₂, smoothed by 0.1 eV, has peaks of 44 at 0.6 eV and 8.9 at 4.6 eV.", "Light of 589 nm lies above the direct gap, so the index there is the real part of a complex one, which we haven't tested and which can change fast with the wavelength. The mean index rises by 0.2316 from 656 to 486 nm, for an Abbe number of 8.8, which doesn't count, since the crystal absorbs at or near those wavelengths.", "The mean indices, the absorption, its onsets and the efficiency are from n and k averaged over the three principal polarisations, whose permittivities are the eigenvalues of the complex tensor. The electronic permittivity is the mean of those eigenvalues in the static limit, and so needn't be the mean index squared. At 589 nm the three polarisations have indices of 1.66, 3.01 and 4.41, and coefficients 4πk/λ of 37, 6.2 and 13 per μm. The onsets that are given for single polarisations are for linear ones, which needn't be these. Where the polarisations differ much, a real film or powder can be far from their mean, depending on its grains' size and orientation. Strong transitions at lower photon energies push at least one polarisation's ε₁ near or below zero there. Local fields and those transitions' lifetimes would move and weaken that resonance, so the values at this wavelength are only rough.", "Sunlight (AM1.5G) offers 69.0 mA/cm² above the band gap of 0.29 eV, of which a film 500 nm thick on a mirror, with no reflection at its front, absorbs 68.5. With only the radiative loss of a perfect absorber with that gap, a film's efficiency would be 4.6%.", "Without the coupling, by the same functional and shift, absorption would reach 1 per μm at 0.41 eV, which is 0.05 eV above its band gap of 0.36 eV; at 589 nm the absorption would be 15 per μm and the index 2.77; a film's efficiency would be 7.8%.", "The coupling could be strong enough here to have inverted the bands, which this crystal's symmetry wouldn't show. If it has, this isn't an ordinary insulator's spectrum.", "The onsets share the error of HSE06's gap. In our tests on 27 semiconductors to which it gave under 1 eV, HSE06 missed the measured gap by 0.2 eV on average.", "The remaining notes are on the crystal's structure and ground state.", "In r²SCAN+rVV10, a gap as narrow as this crystal's is often half the real one, or less."]}, "run_times": {"this_property": ["r²SCAN single point, 2 runs (6 atoms): 8 s (48 k-points) and 20 s (240 k-points) on 4 vCPUs (Intel Xeon).", "r²SCAN single point with band energies (6 atoms, 144 k-points, bands at 187 k-points): 14 s on 16 vCPUs (Intel Xeon).", "r²SCAN single point with band energies, 2 runs (6 atoms, 144 k-points): 17 s (bands at 15 k-points) and 31 s (bands at 101 k-points) on 4 vCPUs (Intel Xeon).", "HSE06 single point with band energies, 2 runs (6 atoms, 75 k-points): 30 s (bands at 7 k-points) and 43 s (bands at 9 k-points) on 16 vCPUs (Intel Xeon).", "r²SCAN+SOC single point with band energies (6 atoms, 75 k-points, with a search for the band edges over many further k-points): 42 s on 16 vCPUs (Intel Xeon).", "r²SCAN+SOC ground state and band symmetries (6 atoms, 6×6×6 k-mesh): 69 s on 16 vCPUs (Intel Xeon).", "r²SCAN+SOC single point with independent-particle optics (6 atoms, 300 k-points, 2,400-point k-mesh for the optics, 154 bands): 4.4 min on 16 vCPUs (AMD EPYC).", "r²SCAN single point with independent-particle optics (6 atoms, 300 k-points, 2,400-point k-mesh for the optics, 77 bands): 90 s on 16 vCPUs (Intel Xeon).", "r²SCAN single point with independent-particle optics (6 atoms, 200 k-points, 100-point k-mesh for the optics, 77 bands, k·p interpolation between the k-points): 70 s on 4 vCPUs (Intel Xeon).", "Together these used 2.6 vCPU-hours."]}}